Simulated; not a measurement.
{"formula": "RbK2SbCl6", "space_group": "R3", "property": "spin–orbit splittings at the band edges", "method": {"name": "r²SCAN with spin–orbit coupling", "program": "dft", "known_error": "In our tests on 11 semiconductors with no atom heavier than tellurium, r²SCAN's split-off energies were typically 5% under the measured ones (in Carrier and Wei, arXiv:cond-mat/0403409), while its gaps are usually too narrow, and its spin splittings have had only one test against measurement (Sakano et al., arXiv:1205.3005)."}, "notes": ["The bands, and so the gap, were made self-consistent with spin–orbit coupling, with no atom moved.", "Coordinates of k are in the reciprocal axes of the conventional cell.", "The remaining notes are on the crystal's structure and ground state.", "The gap of a halide in r²SCAN+rVV10 is typically 25 to 35% too narrow, by our tests.", "With spin–orbit coupling a gap in r²SCAN+rVV10 is usually too narrow, so it needn't be nearer the real one than the gap without."], "values": {"r²SCAN_gap_without_the_coupling_eV": 3.97, "r²SCAN_gap_with_the_coupling_eV": 3.7, "valence_top_at": "zone-boundary point k = (0, 0, 1.5)", "conduction_bottom_at": "near k = (0.5, −0.08, 0.46)", "valence_spin_splitting_meV": 0, "valence_spin_splitting_coefficient_α_eV_Å": "under 0.05", "conduction_split_off_energy_eV": 0.56, "conduction_spin_splitting_meV": 24, "conduction_spin_splitting_coefficient_α_eV_Å": 0.16}, "structure": {"cell": {"a": 7.746, "c": 19.252}, "sites": [["Rb", "3a", 0, 0, 0], ["K", "3a", 0, 0, 0.211], ["K", "3a", 0, 0, 0.7259], ["Sb", "3a", 0, 0, 0.5128], ["Cl", "9b", 0.0037, 0.7384, 0.5975], ["Cl", "9b", 0.0492, 0.3432, 0.109]], "relaxed_in": "r²SCAN+rVV10", "starting_structure": "a calculated one from the Alexandria database"}, "ground_state": {"method": "r²SCAN+rVV10", "program": "dft", "energy_above_hull_meV_per_atom": 46, "magnetic_order": "none"}, "notes_on_the_results": {"notes": ["Without the coupling, the conduction edge at the zone-boundary point k = (0, 0, 1.5) has three levels within 294 meV. With it, the second pair of levels there lies 525 meV higher than the first, and the third 709 meV higher. That fits one threefold level which the crystal field has split, with a split-off energy of 561 meV, though the levels' orbitals weren't examined.", "Without the coupling, the valence edge isn't a threefold level that lies clear of the other bands, so it gets no split-off energy.", "Spins at the valence edge: the band's two branches lie within 1 meV of each other. Near the zone-boundary point k = (0, 0, 1.5) they have no splitting that is linear in k, or one with a coefficient under 0.05 eV Å. The fit gives about 0.016, which is too small to be resolved here.", "Spins at the conduction edge: the band's two branches lie 24 meV apart. The edge lies 0.079 Å⁻¹ from the zone-boundary point k = (0.5, 0, 0.5), where time reversal makes them meet, and 7.1 meV lower than the band there. Near that point they part by 2αk, with a linear coefficient α of 0.16 eV Å roughly along [1 3 0], 0.06 roughly along [3 1 0], and next to nothing at right angles to both. The spins mix Rashba's pattern with a radial one. Their component along any one axis makes up at most 83% of their squared length, with each direction of k weighted by its splitting squared. The points that are equivalent to it, or nearly, have other axes, and over them all the share is 64%. Rashba's pattern makes up 44% of the spins' squared length, with the same weights."]}, "run_times": {"this_property": ["r²SCAN single point, 2 runs (10 atoms): 9 s (3×3×3 k-mesh) and 18 s (5×5×5 k-mesh) on 4 vCPUs (Intel Xeon).", "r²SCAN single point with band energies, 2 runs (10 atoms, 3×3×3 k-mesh): 11 s (bands at 3 k-points) and 50 s (bands at 47 k-points) on 4 vCPUs (Intel Xeon).", "r²SCAN+SOC single point with band energies (10 atoms, 3×3×3 k-mesh, with a search for the band edges over many further k-points): 12 s on 16 vCPUs (AMD EPYC).", "Together these used 9.1 vCPU-minutes."]}}